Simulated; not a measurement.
{"formula": "Mg16TiAl12", "space_group": "I-43m", "property": "relaxed structure and formation energy", "method": {"name": "r²SCAN", "program": "dft", "known_error": "On alloys and other crystals with few anions or none in our tests, it missed measured formation enthalpies by 0.05 eV per atom and volumes by 1.5% on average. Its competing phases and elements may have used any of our builds. Put on one zero, their energies agreed within 0.13 meV per atom in nine of ten, but about one magnetic run in fifty ended in another state."}, "notes": ["A learned potential took the relaxation's first steps, and DFT finished it. No distortion of lower symmetry was looked for, except any that an order of spins or orbitals brings, so the crystal may be unstable against one.", "The hull is built from a list of measured and predicted phases of these elements, in the same method. Most of those were relaxed by a learned potential and then loosely by DFT, which in a few left the potential's cell as it was.", "In our tests the cohesive energies of 22 transition metals missed by 0.4 eV per atom on average, and a compound carries its elements' errors in proportion.", "The states at the Fermi level are averaged over about 0.1 eV.", "A label such as Mg1 counts that element's sites, in the structure's order.", "The formation energy is relative to hcp Mg, ω-Ti (lower in r²SCAN than its usual form) and fcc Al.", "The relaxed crystal is itself among the listed phases, one from the Materials Project.", "r²SCAN can give a metal moments that are too large, or that the real one lacks, and can choose the wrong order."], "caution": "Some of these results are doubtful; see the notes after them.", "structure": {"cell": {"a": 10.396}, "sites": [["Mg", "8c", 0.1715, 0.1715, 0.1715], ["Mg", "24g", 0.143, 0.143, 0.4599], ["Ti", "2a", 0, 0, 0], ["Al", "24g", 0.0894, 0.0894, 0.7261]], "relaxed_in": "r²SCAN", "before_relaxation": {"source": "a calculated one from the Materials Project", "space_group": "I-43m", "cell": {"a": 10.38}, "sites": [["Mg", "8c", 0.1705, 0.1705, 0.1705], ["Mg", "24g", 0.1428, 0.1428, 0.4595], ["Ti", "2a", 0, 0, 0], ["Al", "24g", 0.0893, 0.0893, 0.7263]]}}, "values": {"formation_energy_eV_per_atom": -0.026, "energy_above_hull_meV_per_atom": 49, "cohesive_energy_eV_per_atom": 2.62, "band_gap_eV": 0.0, "states_at_fermi_level_per_eV_per_atom": 0.46, "unenhanced_sommerfeld_coefficient_mJ_per_K2_per_mol_of_atoms": 1.08, "density_g_per_cm3": 2.25, "volume_Å3_per_atom": 19.37, "magnetic_order": "ferromagnetic", "kind_of_order_is_decided_in_this_method": false, "dimensions_of_bonding": 3, "is_polar": false, "nearest_neighbours_Å": {"Al–Al": 2.63, "Mg–Al": 2.88, "Mg–Mg": 3.03, "Mg–Ti": 3.09}, "neighbours": {"Mg1": "6 Mg (3 at 3.03 and 3 at 3.50 Å), 6 Al at 3.04 Å and 1 Ti at 3.09 Å", "Mg2": "5 Al (1 at 2.88, 2 at 2.96 and 2 at 3.14 Å) and 8 Mg (7 at 3.03 to 3.12 and 1 at 3.50 Å)", "Ti": "4 Mg at 3.09 Å and 12 Al at 3.14 Å", "Al": "3 Al (1 at 2.63 and 2 at 2.71 Å), 7 Mg at 2.88 to 3.14 Å and 1 Ti at 3.14 Å"}, "lowest_mixture_of_other_formulas": [{"formula": "Mg3Al2", "space_group": "P4_132", "share_of_atoms": 0.776, "formation_energy_eV_per_atom": -0.018, "structure_is_from": "OQMD"}, {"formula": "TiAl3", "space_group": "I4/mmm", "share_of_atoms": 0.138, "formation_energy_eV_per_atom": -0.44}, {"formula": "Mg", "share_of_atoms": 0.086}], "energy_above_that_mixture_meV_per_atom": 49}, "notes_on_the_results": {"notes": ["Learned potentials relaxed some other structures of this formula and put them higher, and DFT didn't calculate them, so one may still be lower. The nearest is in space group R3m, and is estimated to lie about 5 meV per atom higher.", "The magnetic order is undecided, since the lowest states are too close to rank with confidence."]}, "run_times": {"relaxation_and_ground_state": ["The learned potential PET-MAD, first guess at the structure, which DFT may not use (29 atoms): 13 s on 4 vCPUs (AMD EPYC).", "r²SCAN single point, 7 runs: from 15 s (29 atoms, 4×4×4 k-mesh, light settings) to 55 s (58 atoms, 32 k-points, spin-polarised, light settings) on 4 vCPUs, summing to 4.3 min.", "r²SCAN single point (58 atoms, 108 k-points, spin-polarised): 89 s on 16 vCPUs (AMD EPYC).", "r²SCAN relaxation (29 atoms, 5×5×5 k-mesh, spin-polarised, 5 steps): 76 s on 4 vCPUs (Intel Xeon 6975P-C).", "r²SCAN single point with band energies (29 atoms, 6×6×6 k-mesh, bands at 29 k-points, spin-polarised): 75 s on 4 vCPUs (AMD EPYC 9R45).", "Together these used 52 vCPU-minutes."]}}